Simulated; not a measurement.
{"series": "The resistivity of foreign atoms on the Al site 4i (number 1) of Al8Mo3", "what_changes": "the foreign element", "about": "These values are gathered from the members' own records, and the series may have further members that aren't given here. A pair of members is compared in the methods that have both. The methods disagree on it if two put it in opposite orders, each by more than any stated margin, and it's otherwise too close to tell if one is within that margin. Signs are counted likewise. A percentage is null where the mean size is within the margin. Agreement between methods doesn't show that they're right.", "quantities": [{"quantity": "the added resistivity in the dilute limit, in µΩ·cm per at.%, as a mean over directions", "methods_and_checks": ["The cold residual resistivity of a lone relaxed defect, by plane-wave PAW DFT, with no spin–orbit coupling. This method passed its lab check on elemental metals. The main method differed from the measured residual resistivities of 67 solutes and vacancies, in 12 elemental metals, by 30% on average, where our limit for passing is 35%. The 6 vacancies were off by a factor of 1.6 on average (5 too high), and the 12 solutes in cobalt by a factor of 1.6 on average (11 too low). The worst was a magnetic solute, too low by a factor of 4.9 in r²SCAN, but within a quarter in three other functionals. The main method differed from 6 less certain values, among them Ru's only two, by a factor of 2.3 on average. We found no measurement for Rh, Ir or a compound."], "members": [{"member": "C bound to a vacancy on the Al site 4i (number 1)", "note": "Its final runs have a smearing of 0.03 eV, in place of our usual 0.1, unless this note says otherwise. Defects add very much in this crystal, as they do in semimetals. The value is only the slope at vanishing concentration, with the pure, cold crystal's Fermi level. A whole at.% would shift and blur the bands, and may add far less, as it may at room temperature. The small cell's value is 20% lower, so the large one's may not have converged. In r²SCAN, PBEsol, RPBE and LAK the program warns that the defect's disturbance fills the supercell.", "r²SCAN": 1430.0, "PBEsol": 1790.0, "RPBE": 1730.0, "LAK": 1270.0}, {"member": "N bound to a vacancy on the Al site 4i (number 1)", "note": "Defects add very much in this crystal, as they do in semimetals. The value is only the slope at vanishing concentration, with the pure, cold crystal's Fermi level. A whole at.% would shift and blur the bands, and may add far less, as it may at room temperature.", "r²SCAN": 1800.0, "PBEsol": 1630.0, "RPBE": 1630.0, "LAK": 1830.0}, {"member": "O bound to a vacancy on the Al site 4i (number 1)", "note": "Defects add very much in this crystal, as they do in semimetals. The value is only the slope at vanishing concentration, with the pure, cold crystal's Fermi level. A whole at.% would shift and blur the bands, and may add far less, as it may at room temperature. The small cell's value is 15% lower, so the large one's may not have converged.", "r²SCAN": 4970.0, "PBEsol": 4010.0, "RPBE": 4340.0, "LAK": 7460.0}, {"member": "Cl bound to a vacancy on the Al site 4i (number 1)", "note": "Defects add very much in this crystal, as they do in semimetals. The value is only the slope at vanishing concentration, with the pure, cold crystal's Fermi level. A whole at.% would shift and blur the bands, and may add far less, as it may at room temperature. The small cell's value is 25% lower, so the large one's may not have converged. In r²SCAN, PBEsol and RPBE the program warns that the defect's disturbance fills the supercell.", "r²SCAN": 14700.0, "PBEsol": 11700.0, "RPBE": 13400.0, "LAK": 18300.0}], "agreement": {"margin": 0.1, "all methods": {"on_each_member's_sign": {"agree": 4, "disagree": 0}, "on_each_pair's_order": {"agree": 5, "disagree": 1}}, "PBEsol against r²SCAN": {"on_each_member's_sign": {"agree": 4, "disagree": 0}, "on_each_pair's_order": {"agree": 5, "disagree": 1}, "mean_difference": -942.0, "mean_absolute_difference_as_percent_of_the_mean_size": 19.6, "mean_absolute_difference_in_changes_between_members_as_percent_of_their_mean_size": 25.3}, "RPBE against r²SCAN": {"on_each_member's_sign": {"agree": 4, "disagree": 0}, "on_each_pair's_order": {"agree": 5, "disagree": 1}, "mean_difference": -450.0, "mean_absolute_difference_as_percent_of_the_mean_size": 10.5, "mean_absolute_difference_in_changes_between_members_as_percent_of_their_mean_size": 12.2}, "LAK against r²SCAN": {"on_each_member's_sign": {"agree": 4, "disagree": 0}, "on_each_pair's_order": {"agree": 6, "disagree": 0}, "mean_difference": 1490.0, "mean_absolute_difference_as_percent_of_the_mean_size": 27.4, "mean_absolute_difference_in_changes_between_members_as_percent_of_their_mean_size": 32.0}}}]}